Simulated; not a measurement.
{"material": "Hf0.5Zr0.5O2 with Ge on 6.25% of the cation sites, as a (001) film at 0% biaxial strain", "series": ["Hf0.5Zr0.5O2 with 2 X on cation sites, in a cell of 32 formula units, as a (001) film at 0% strain: the element X changes", "Fluorite oxides with 2 Ge on cation sites, in a cell of 32 formula units, as a (001) film at 0% strain: the host changes", "Hf0.5Zr0.5O2 with n Ge on cation sites, in a cell of 32 formula units, as a (001) film at 0% strain: the number n changes", "Hf0.5Zr0.5O2 with 2 Ge on cation sites, in a cell of 32 formula units, as a (001) film: the strain changes"], "method": "Plane-wave PAW DFT in our DFT code, with static nuclei, in a neutral periodic cell of 32 formula units, Hf15Zr15Ge2O64. Structures were searched with the learned potential PET-MAD, which also proposed the steps, and relaxed on r²SCAN+rVV10's forces at the k-point (¼, ¼, ¼). Values in r²SCAN, PBEsol and LDA are each relaxed again in that functional, on its own lattice, and HSE06's are single points on the r²SCAN+rVV10 structures. Energies, gaps and charges are taken on four k-points that include Γ, after a search for lower electronic states, which also tries spin in the main method, and in the others if the gap is narrow. A gap is between the last filled and the first empty level there, a defect's included. The smooth cutoff is centred at 570 eV, or 510 eV in HSE06. The film is a bulk cell with no surfaces, whose plane is held at this strain from the same composition's stress-free polar phase (positive is tensile). It can stretch and shear out of that plane. The polar phase's long axis is a, its polar and spacer layers alternate along b, and its polar axis is c. Space groups are those of the pure oxides. The starting state was tested for a plateau by relaxing its atoms further, towards 0.001 eV/Å, and then its cell if they moved, and any fall of over 0.5 meV per formula unit was kept. The reversed states and any minimum on a route weren't tested so. The cations are in one fixed quasi-random arrangement. Coordinations are Hoppe's effective ones, with their weighted bond lengths. The dopants' and vacancies' sites aren't searched again in the reversed state, so it can differ in energy. Uniform reversal is a climbing elastic band on which the rows of anions along c are held in step, as is the ions' net shift along a and b. The atoms are otherwise free. A barrier is its top over the starting state. That top wasn't tested for a second unstable direction, so a lower way may lie beside it. The polarisation is half the charge that a reversal moves along c, by Berry phases. Those phases, and the images' and the reversed state's energies, are at (¼, ¼, ¼). The steepest slope is the field along c at which the band's own path would run downhill throughout. Nothing is relaxed in a field, so it only estimates the intrinsic coercive field. Real films switch by nuclei and moving walls, at lower fields. The free path holds no atoms, and its barrier depends on the cell's size. It was searched with PET-MAD, on which its way between the saddles rests. The other methods have only the saddle that is highest in the main one.", "known_errors": ["The checks against measurements give mean differences, for r²SCAN+rVV10 unless another method is named. Our marks were set beforehand. A value's is in brackets, and changes between compositions or stresses have to be within 50% of their size, with 80% going the right way.", "The polarisation by the tetragonal route, against spontaneous ones inferred from Y-doped HfO2 films: 12% off on 3 values (mark 20%). This met our marks.", "That polarisation, against √3 times the remanent one of (111) HfO2 films with Ce, Y or Zr: 2.1 times as large on 5 values (mark 20%); the changes are 46% off; 2 of 2 go the right way. This missed our marks. A remanent value counts only the part of a film that is polar and switches.", "The steepest slope of a uniform reversal's energy against its polarisation, on the route where it's least, against the coercive fields along c of (111) HfO2 films with Ce, Y or Zr: 7.7 times as large on 5 values (mark 50%). This missed our marks. Films switch by nuclei and moving walls.", "Barriers have no measured values. Other dopants weren't checked, nor the effects of vacancies or strain.", "VASP's r²SCAN+rVV10 differs by 4% on 22 barriers (of 74 meV per formula unit on average).", "In undoped crystals, on 24 barriers (of 106 meV per formula unit on average), the differences from the RPA are 5% for r²SCAN+rVV10, 7% for r²SCAN, 5% for PBEsol, 9% for LDA and 12% for HSE06.", "The free path is searched twice, the second time harder, and the lower sound one is kept. ", "Our DFT code warns that the Berry phases' mesh is coarse, but 2×2×4 k-points changed 15 polarisations by 0.3% at most.", "Another quasi-random arrangement of the dopants changed 48 uniform barriers by 11% on average, and 37 meV per formula unit at most."], "starting_state": {"r²SCAN+rVV10": {"a_b_c_A": [5.278, 5.018, 5.051], "angles_deg": [90.6, 89.9, 90.0], "volume_per_cation_site_A3": 33.44, "by_element": {"Ge": {"coordination": 5.6, "bond_A": 1.922, "bader_charge_e": 2.52}, "Hf": {"coordination": 6.5, "bond_A": 2.12, "bader_charge_e": 2.73}, "Zr": {"coordination": 6.6, "bond_A": 2.138, "bader_charge_e": 2.69}, "O": {"coordination": 3.2, "bond_A": 2.11, "bader_charge_e": -1.35}}, "mean_anion_shifts_from_fluorite_A": {"tetragonal_along_a": 0.383, "polar_along_c": 0.24, "antipolar_along_c": 0.27}, "mean_stress_in_the_plane_GPa": 0.1}, "gap_eV": {"r²SCAN+rVV10": 4.4, "HSE06": 5.55}}, "uniform_reversal": {"by the tetragonal structure": {"motion": "The threefold oxygens go back through their fluorite sites, and the same layers end polar.", "barrier_meV_per_formula_unit": {"r²SCAN+rVV10": 34.6, "r²SCAN": 32.1, "PBEsol": 35.5, "LDA": 36.6, "HSE06": 29.8}, "polarisation_uC_per_cm2": {"r²SCAN+rVV10": 44.8, "r²SCAN": 42.0, "PBEsol": 46.0, "LDA": 49.1}, "steepest_slope_as_a_field_there_and_back_MV_per_cm": {"r²SCAN+rVV10": [8.4, 9.4], "r²SCAN": [8.1, 9.0], "PBEsol": [8.8, 9.7], "LDA": [8.7, 9.9]}, "reversed_state's_energy_meV_per_formula_unit": {"r²SCAN+rVV10": 9.9, "r²SCAN": 9.8, "PBEsol": 8.8, "LDA": 9.3}, "r²SCAN+rVV10": {"tetragonal_minimum": "a distorted one, in which only 53% of the Hf and Zr that could have eight bonds keep them", "anions'_mean_travel_against_the_cations_A": 0.484, "effective_charge_of_an_anion_over_that_travel_e": -1.93, "images": {"charge_switched_uC_per_cm2": [0.0, 6.7, 13.8, 21.9, 31.4, 40.1, 43.9, 49.8, 60.1, 69.9, 77.6, 84.1, 89.6], "energy_meV_per_formula_unit": [0.0, 6.6, 18.7, 24.1, 19.0, 9.3, 5.1, 11.4, 27.0, 34.9, 28.7, 16.2, 9.9], "largest_force_left_eV_per_A": 0.05}}, "top": {"r²SCAN+rVV10": {"a_b_c_A": [5.278, 5.018, 5.064], "angles_deg": [90.1, 89.4, 90.0], "volume_per_cation_site_A3": 33.52, "by_element": {"Ge": {"coordination": 4.0, "bond_A": 1.819, "bader_charge_e": 2.49}, "Hf": {"coordination": 6.1, "bond_A": 2.108, "bader_charge_e": 2.73}, "Zr": {"coordination": 6.2, "bond_A": 2.125, "bader_charge_e": 2.69}, "O": {"coordination": 2.9, "bond_A": 2.087, "bader_charge_e": -1.35}}, "mean_anion_shifts_from_fluorite_A": {"tetragonal_along_a": 0.354, "polar_along_c": -0.134, "antipolar_along_c": -0.13}, "mean_stress_in_the_plane_GPa": -1.4}, "gap_eV": {"r²SCAN+rVV10": 4.6, "HSE06": 5.75}}}, "with the layers changing roles": {"motion": "The spacer layers turn polar as the polar ones turn into spacers. Halfway is the Pbcn structure, or the tetragonal one where the antipolar shift vanishes.", "barrier_meV_per_formula_unit": {"r²SCAN+rVV10": 31.8, "PBEsol": 32.0, "LDA": 31.8, "HSE06": 29.8}, "polarisation_uC_per_cm2": {"r²SCAN+rVV10": 44.2, "r²SCAN": 41.3, "PBEsol": 45.4, "LDA": 48.6}, "steepest_slope_as_a_field_there_and_back_MV_per_cm": {"r²SCAN+rVV10": [9.4, 8.7], "PBEsol": [8.9, 8.0], "LDA": [9.5, 8.8]}, "reversed_state's_energy_meV_per_formula_unit": {"r²SCAN+rVV10": 0.0, "r²SCAN": -0.1, "PBEsol": -0.2, "LDA": 0.0}, "no_field": "In r²SCAN the band takes another way, or is too irregular for one.", "antipolar_shift_near_halfway_A": {"r²SCAN+rVV10": 0.01, "r²SCAN": 0.26, "PBEsol": 0.01, "LDA": 0.01}, "r²SCAN+rVV10": {"anions'_mean_travel_against_the_cations_A": 0.478, "effective_charge_of_an_anion_over_that_travel_e": -1.93, "images": {"charge_switched_uC_per_cm2": [0.0, 8.0, 16.5, 26.1, 31.2, 36.7, 42.1, 48.2, 54.4, 61.1, 71.0, 80.1, 88.3], "energy_meV_per_formula_unit": [0.0, 9.1, 25.0, 31.9, 30.3, 26.4, 22.9, 23.8, 28.5, 31.0, 24.6, 9.2, 0.0], "largest_force_left_eV_per_A": 0.06}}, "top": {"r²SCAN+rVV10": {"a_b_c_A": [5.278, 5.018, 5.054], "angles_deg": [90.5, 88.9, 90.0], "volume_per_cation_site_A3": 33.45, "by_element": {"Ge": {"bond_A": 1.856, "bader_charge_e": 2.51}, "Hf": {"coordination": 6.0, "bond_A": 2.104, "bader_charge_e": 2.73}, "Zr": {"coordination": 6.3, "bond_A": 2.131, "bader_charge_e": 2.69}, "O": {"coordination": 3.0, "bond_A": 2.094, "bader_charge_e": -1.35}}, "mean_anion_shifts_from_fluorite_A": {"tetragonal_along_a": 0.341, "polar_along_c": 0.093, "antipolar_along_c": 0.102}, "mean_stress_in_the_plane_GPa": -0.8}, "gap_eV": {"r²SCAN+rVV10": 4.67, "HSE06": 5.81}}}, "across the cation planes": {"motion": "The threefold oxygens go on through a plane of cations, by the Pbcm structure. That moves charge the opposite way to the other two routes.", "barrier_meV_per_formula_unit": {"r²SCAN+rVV10": 164.8, "r²SCAN": 185.8, "PBEsol": 162.9, "LDA": 152.6, "HSE06": 203.3}, "polarisation_uC_per_cm2": {"r²SCAN+rVV10": 77.1, "r²SCAN": 79.2, "PBEsol": 76.1, "LDA": 75.1}, "steepest_slope_as_a_field_there_and_back_MV_per_cm": {"r²SCAN+rVV10": [18.6, 18.5], "r²SCAN": [19.8, 19.9], "PBEsol": [18.0, 18.2], "LDA": [17.7, 17.9]}, "reversed_state's_energy_meV_per_formula_unit": {"r²SCAN+rVV10": 0.8, "r²SCAN": 0.2, "PBEsol": 0.6, "LDA": 1.2}, "r²SCAN+rVV10": {"anions'_mean_travel_against_the_cations_A": 0.788, "effective_charge_of_an_anion_over_that_travel_e": -2.04, "images": {"charge_switched_uC_per_cm2": [0.0, 8.5, 20.4, 36.8, 56.2, 76.8, 99.2, 119.1, 135.0, 146.1, 154.3], "energy_meV_per_formula_unit": [0.0, 10.2, 50.2, 101.6, 144.5, 164.8, 142.0, 98.6, 45.8, 10.0, 0.8], "largest_force_left_eV_per_A": 0.04}}, "top": {"r²SCAN+rVV10": {"a_b_c_A": [5.278, 5.018, 4.918], "angles_deg": [90.2, 90.0, 90.0], "volume_per_cation_site_A3": 32.56, "by_element": {"Ge": {"coordination": 5.7, "bond_A": 1.953, "bader_charge_e": 2.47}, "Hf": {"coordination": 6.3, "bond_A": 2.126, "bader_charge_e": 2.72}, "Zr": {"coordination": 6.3, "bond_A": 2.138, "bader_charge_e": 2.68}, "O": {"coordination": 3.1, "bond_A": 2.104, "bader_charge_e": -1.34}}, "mean_anion_shifts_from_fluorite_A": {"tetragonal_along_a": 0.365, "polar_along_c": 0.616, "antipolar_along_c": 0.616}, "mean_stress_in_the_plane_GPa": 3.6}, "gap_eV": {"r²SCAN+rVV10": 4.05, "HSE06": 5.15}}}}, "easiest_uniform_route": {"r²SCAN+rVV10": "with the layers changing roles", "PBEsol": "with the layers changing roles", "LDA": "with the layers changing roles", "HSE06": "by the tetragonal structure or with the layers changing roles (within 2 meV)"}, "lowest_free_path_found": {"search": "PET-MAD relaxed 14 paths, towards 3 reversed states. The one that was kept, by its r²SCAN+rVV10 top, began as the route with the layers changing roles, taken as a moving front. It has 2 high summits in PET-MAD, of which r²SCAN+rVV10 refined 1.", "barrier_meV_per_formula_unit": {"r²SCAN+rVV10": 19.5, "r²SCAN": 17.8, "PBEsol": 20.4, "LDA": 19.2, "HSE06": 15.7}, "r²SCAN+rVV10": {"barrier_eV_per_cell": 0.62, "barrier_over_the_lowest_uniform_one": 0.61, "rows_of_oxygen_at_the_top": {"under a fifth of the way": 2, "on their way": 7, "over four fifths of the way": 7}}, "top": {"r²SCAN+rVV10": {"a_b_c_A": [5.278, 5.018, 5.069], "angles_deg": [90.1, 89.6, 90.0], "volume_per_cation_site_A3": 33.56, "by_element": {"Ge": {"coordination": 4.3, "bond_A": 1.827, "bader_charge_e": 2.51}, "Hf": {"coordination": 6.2, "bond_A": 2.11, "bader_charge_e": 2.73}, "Zr": {"coordination": 6.3, "bond_A": 2.13, "bader_charge_e": 2.69}, "O": {"coordination": 3.0, "bond_A": 2.092, "bader_charge_e": -1.35}}, "mean_anion_shifts_from_fluorite_A": {"tetragonal_along_a": 0.35, "polar_along_c": -0.115, "antipolar_along_c": 0.128}, "mean_stress_in_the_plane_GPa": -0.4}, "gap_eV": {"r²SCAN+rVV10": 4.67, "HSE06": 5.83}}}, "changes": {"from": "Hf0.5Zr0.5O2 with Ge on 6.25% of the cation sites, stress-free", "the barrier to uniform reversal by the tetragonal structure, in meV per formula unit": {"r²SCAN+rVV10": 4.7, "r²SCAN": 4.4, "PBEsol": 4.8, "HSE06": 5.1, "methods_agree_on_the_sign": "yes"}, "the barrier to uniform reversal with the layers changing roles, in meV per formula unit": "Not compared, as the two cases' bands pass by different structures halfway.", "the barrier to uniform reversal across the cation planes, in meV per formula unit": {"r²SCAN+rVV10": 6.3, "r²SCAN": 9.5, "PBEsol": 5.3, "LDA": 2.8, "HSE06": 6.9, "methods_agree_on_the_sign": "yes"}, "the barrier on the lowest free path found, in meV per formula unit": {"r²SCAN+rVV10": 4.0, "HSE06": 3.0, "methods_agree_on_the_sign": "yes among these, but there is no value in r²SCAN, PBEsol and LDA", "note": "In the other case the free path's top may not be its true saddle."}, "the polarisation that reverses by the tetragonal structure, in μC/cm²": {"r²SCAN+rVV10": -0.1, "r²SCAN": 0.0, "PBEsol": -0.1, "LDA": 0.0, "methods_agree_on_the_sign": "too close to tell"}, "the polarisation that reverses across the cation planes, in μC/cm²": {"r²SCAN+rVV10": -0.1, "r²SCAN": 0.0, "PBEsol": 0.1, "LDA": 0.0, "methods_agree_on_the_sign": "too close to tell"}}, "r²SCAN+rVV10_structure_at_the_top_with_the_layers_changing_roles": {"cell_A": [[10.555, 0.0, 0.0], [0.0, 10.035, 0.0], [0.186, -0.089, 10.106]], "fractional_positions": {"Ge": "0.0205 0.9850 0.0075; 0.2384 0.5068 0.2684", "Hf": "0.0106 0.0047 0.5074; 0.9867 0.2420 0.7620; 0.0056 0.5025 0.5088; 0.9911 0.7434 0.2592; 0.2570 0.2498 0.5088; 0.2549 0.7427 0.5014; 0.5088 0.2510 0.2677; 0.4826 0.2503 0.7600; 0.5086 0.5097 0.0123; 0.5097 0.4973 0.5115; 0.5056 0.7461 0.2629; 0.7352 0.0115 0.7552; 0.7442 0.2542 0.0024; 0.7631 0.2435 0.5051; 0.7473 0.7586 0.0047", "Zr": "0.9928 0.2315 0.2455; 0.0118 0.4928 0.0101; 0.9925 0.7519 0.7651; 0.2459 0.0093 0.2619; 0.2383 0.0050 0.7626; 0.2601 0.2669 0.0283; 0.2352 0.5050 0.7575; 0.2622 0.7504 0.0155; 0.4991 0.0057 0.0136; 0.5035 0.0017 0.5093; 0.4846 0.7459 0.7540; 0.7482 0.9949 0.2535; 0.7521 0.4987 0.2563; 0.7453 0.5083 0.7584; 0.7577 0.7491 0.5124", "O": "0.1537 0.1290 0.1360; 0.1071 0.1409 0.3887; 0.1446 0.1384 0.6402; 0.0755 0.1096 0.8888; 0.0976 0.3745 0.1508; 0.1765 0.4042 0.4032; 0.0830 0.3889 0.6539; 0.1571 0.3754 0.8992; 0.1669 0.6187 0.1470; 0.0996 0.6380 0.3884; 0.1443 0.6361 0.6344; 0.0997 0.6276 0.8881; 0.0872 0.8792 0.1408; 0.1618 0.8902 0.4024; 0.0815 0.8939 0.6556; 0.1571 0.8800 0.9033; 0.4037 0.1450 0.1379; 0.3561 0.1133 0.3898; 0.3925 0.1172 0.6379; 0.3364 0.1272 0.8910; 0.3416 0.4021 0.1650; 0.4203 0.3500 0.4164; 0.3342 0.3620 0.6569; 0.4104 0.3686 0.9105; 0.4168 0.6519 0.1187; 0.3463 0.6087 0.3671; 0.3919 0.6171 0.6245; 0.3485 0.6199 0.8813; 0.3455 0.8876 0.1440; 0.4108 0.8530 0.4055; 0.3302 0.8604 0.6509; 0.4071 0.8704 0.8973; 0.6552 0.1287 0.1346; 0.6078 0.1237 0.3832; 0.6422 0.1374 0.6316; 0.5879 0.1424 0.8880; 0.5945 0.3843 0.1483; 0.6640 0.3774 0.3988; 0.5840 0.3917 0.6599; 0.6596 0.4008 0.9055; 0.6588 0.6266 0.1338; 0.6028 0.6218 0.3831; 0.6440 0.6330 0.6344; 0.5981 0.6449 0.8872; 0.5926 0.8851 0.1494; 0.6583 0.8784 0.3996; 0.5842 0.8903 0.6552; 0.6598 0.9032 0.9070; 0.9130 0.0840 0.1202; 0.8574 0.1157 0.3767; 0.8944 0.1177 0.6283; 0.8316 0.1416 0.8669; 0.8427 0.3430 0.1532; 0.9195 0.3594 0.3995; 0.8358 0.3632 0.6495; 0.9051 0.3741 0.8984; 0.9107 0.5981 0.1456; 0.8528 0.6165 0.3887; 0.8977 0.6200 0.6368; 0.8482 0.6340 0.8844; 0.8328 0.8359 0.1656; 0.9129 0.8650 0.4039; 0.8335 0.8631 0.6607; 0.9129 0.8792 0.9164"}}, "notes_on_the_results": {"doubts": ["In r²SCAN the band with the layers changing roles settled on another way than in r²SCAN+rVV10, so its top (18.5 meV per formula unit) isn't counted as this route's barrier."]}, "run_times": ["tighter r²SCAN+rVV10 relaxations of the phases in our DFT code, 6 runs (96 atoms): 62 to 135 s each on 8 vCPUs (AMD EPYC, Intel Xeon).", "one route's r²SCAN+rVV10 relaxations and elastic bands in our DFT code, with starts and steps from PET-MAD, 4 runs (96 atoms): 567 to 1,707 s each on 8 vCPUs (AMD EPYC, Intel Xeon).", "a search for paths with PET-MAD, and its r²SCAN+rVV10 saddles in our DFT code, 2 runs (96 atoms): 797 to 1,387 s each on 16 vCPUs (AMD EPYC).", "r²SCAN+rVV10 single points in our DFT code, with a search for lower electronic states and Bader charges (96 atoms): 1,306 s on 8 vCPUs (AMD EPYC).", "the phases, bands and saddle relaxed again in r²SCAN, in our DFT code, with steps from PET-MAD (96 atoms): 9,396 s on 8 vCPUs (Intel Xeon).", "tighter r²SCAN relaxations of the phases in our DFT code (96 atoms): 309 s on 8 vCPUs (AMD EPYC).", "r²SCAN single points in our DFT code, with a search for lower electronic states (96 atoms): 576 s on 8 vCPUs (AMD EPYC).", "the phases, bands and saddle relaxed again in PBEsol, in our DFT code, with steps from PET-MAD (96 atoms): 1,105 s on 8 vCPUs (Intel Xeon).", "tighter PBEsol relaxations of the phases in our DFT code (96 atoms): 194 s on 8 vCPUs (Intel Xeon).", "PBEsol single points in our DFT code, with a search for lower electronic states (96 atoms): 362 s on 8 vCPUs (Intel Xeon).", "the phases, bands and saddle relaxed again in LDA, in our DFT code, with steps from PET-MAD (96 atoms): 1,773 s on 8 vCPUs (AMD EPYC).", "tighter LDA relaxations of the phases in our DFT code (96 atoms): 179 s on 8 vCPUs (Intel Xeon).", "LDA single points in our DFT code, with a search for lower electronic states (96 atoms): 174 s on 8 vCPUs (Intel Xeon).", "HSE06 single points in our DFT code, with a search for lower electronic states (96 atoms): 2,669 s on 16 vCPUs (Intel Xeon).", "r²SCAN+rVV10 single points in our DFT code, with a search for lower electronic states and Berry phases (96 atoms): 10,670 s on 8 vCPUs (Intel Xeon).", "r²SCAN single points in our DFT code, with a search for lower electronic states and Berry phases (96 atoms): 3,682 s on 8 vCPUs (Intel Xeon).", "PBEsol single points in our DFT code, with a search for lower electronic states and Berry phases (96 atoms): 476 s on 8 vCPUs (AMD EPYC).", "LDA single points in our DFT code, with a search for lower electronic states and Berry phases (96 atoms): 1,122 s on 8 vCPUs (Intel Xeon)."]}